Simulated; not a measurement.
{"formula": "Dy2O3", "space_group": "P-3m1", "property": "core-level binding energy in X-ray photoemission", "of": {"line": "O 1s"}, "method": {"name": "HSE06 without the valence electrons' spin–orbit coupling, with a core electron taken out of one atom in a supercell of 45 atoms, and the valence electrons relaxed (ΔSCF)", "program": "our DFT code", "known_error": "In our tests without moments, this calculation in HSE06 missed 25 measured lines of B to Ti by 0.45 eV on average, mostly on the low side."}, "notes": ["The hole leaves the supercell charged. Our DFT code adds 0.58 eV for its periodic images, with the electrons' permittivity of 4.1 to 4.2 that it gives in r²SCAN.", "Counted from the valence band's top, an energy tells as much of that top as of the atom's charge, and a spectrum that is counted from the Fermi level would lie higher.", "The 4f electrons of Dy are held in the core, so the line is counted from a valence band's top that leaves out their levels, though those may be the real crystal's highest filled ones.", "The sites of O are numbered as the structure lists them, and a value without a site is the mean over its atoms.", "The energies are the calculation's own, with no measured line to set their scale. In the supercell, our DFT code's search for a lower state of the electrons was off. Satellites, vibrations and surfaces are left out.", "The remaining notes are on the crystal's structure and ground state.", "Dy is calculated as trivalent, with its 4f electrons held in the core, so their moment and levels are left out. Its PAW file is pslibrary's, regenerated with an added f projector that was set by agreement with VASP.", "The gap in r²SCAN is usually too narrow, but the 4f levels that are left out, above all Pr's and Tb's, can really lie inside a wide gap, and make the real one narrower still."], "caution": "The crystal's structure or ground state is in some doubt; see the notes after the results.", "values": {"binding_energy_from_the_valence_band_top_eV": 526.26, "binding_energy_from_the_valence_band_top_by_site_eV": {"O1": 526.14, "O2": 526.32}, "counted_from": "the valence band's top"}, "structure": {"cell": {"a": 3.656, "c": 5.808}, "sites": [["Dy", "2d", "1/3", "2/3", 0.2491], ["O", "1a", 0, 0, 0], ["O", "2d", "1/3", "2/3", 0.6459]], "relaxed_in": "r²SCAN", "starting_structure": "a calculated one from the Open Quantum Materials Database"}, "ground_state": {"method": "r²SCAN", "program": "our DFT code", "energy_above_hull_meV_per_atom": 44, "magnetic_order_without_4f_moments": "none"}, "notes_on_the_results": {"notes": ["The same calculation in plain r²SCAN gives a mean of 527.66 eV. Part of that difference is the core's own, and alike in all of the element's crystals.", "The remaining notes are on the crystal's structure and ground state.", "The crystal lies 44 meV per atom above another structure of this formula, one from the Materials Project in space group Ia-3."]}, "run_times": {"this_property": ["Our DFT code, HSE06 single point (5 atoms, 81 k-points): 14 s on 16 vCPUs (AMD EPYC).", "Our DFT code, r²SCAN DFPT permittivity and Born charges with their ground state (5 atoms, 196 k-points, 256-point k-mesh for the field's response in a reduced basis, 864-point k-mesh for the sum of the electric susceptibility): 74 s on 4 vCPUs (AMD EPYC).", "pydefect, image-charge correction: 2 s on 4 vCPUs (AMD EPYC).", "Our DFT code, HSE06 ΔSCF core-level binding energy from a ground state and a spin-polarised core-hole run, 2 runs (45 atoms, 9 k-points): 5.6 to 6.7 min each on 16 vCPUs (AMD EPYC).", "Our DFT code, r²SCAN single point (5 atoms, 81 k-points): 5 s on 4 vCPUs (AMD EPYC).", "Our DFT code, r²SCAN ΔSCF core-level binding energy from a ground state and a spin-polarised core-hole run, 2 runs (45 atoms, 9 k-points): 17 to 30 s each on 16 vCPUs.", "Together these used 3.7 vCPU-hours."]}}